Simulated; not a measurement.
{"formula": "ZnSiN2", "space_group": "Pna2_1", "property": "relaxed structure and ground state", "method": {"name": "SCAN", "program": "VASP 6.6.1", "in_general": "The crystal is relaxed with density functional theory in VASP, a plane-wave PAW code, using SCAN, a meta-GGA functional, with spin. DFT starts from a learned potential's guess (PET-MAD or PET-OMat) where that lies near the starting structure, and from the starting structure too where the guess goes far. A few collinear magnetic orders are tried wherever a moment survives, and the relaxation keeps the starting symmetry unless such an order lowers it. All this is at 0 K, for perfectly ordered crystals, without zero-point energy, spin–orbit coupling, a Hubbard U or long-range dispersion forces. VASP gives the energies, forces and stresses, and our own optimiser moves the atoms and the cell, with the stress corrected for the finite cutoff."}, "structure": {"cell": {"a": 5.226, "b": 6.238, "c": 5.016}, "sites": [["Zn", "4a", 0.0844, 0.1247, 0], ["Si", "4a", 0.073, 0.6251, 0.0004], ["N", "4a", 0.0554, 0.5988, 0.346], ["N", "4a", 0.1073, 0.1516, 0.405]], "relaxed_in": "SCAN", "starting_structure": "a calculated one from the Materials Project", "before_relaxation": {"space_group": "Pna2_1", "cell": {"a": 5.239, "b": 6.252, "c": 5.025}, "sites": [["Zn", "4a", 0.0835, 0.1244, 0], ["Si", "4a", 0.0727, 0.6251, 0.0006], ["N", "4a", 0.0557, 0.5985, 0.3462], ["N", "4a", 0.108, 0.1522, 0.4054]]}}, "values": {"volume_Å3_per_atom": 10.22, "density_g_per_cm3": 4.93, "formation_energy_eV_per_atom": -0.959, "band_gap_eV": 3.89, "least_direct_gap_eV": 4.17, "magnetic_order": "none"}, "notes_on_the_results": {"notes": ["Relaxed ZnSiN₂: space group Pna2_1, 16 atoms in the primitive cell, 10.22 Å³ per atom, 4.93 g/cm³", "Neighbours: Zn has 4 N (1 at 2.03, 2 at 2.04 and 1 at 2.05 Å) [ZnN₄ tetrahedron, angles 105 to 117°]. Si has 4 N (1 at 1.73, 1 at 1.74 and 2 at 1.75 Å) [SiN₄ tetrahedron]. N1 has 2 Si at 1.73 and 1.74 Å (123° apart) and 2 Zn at 2.03 and 2.04 Å. N2 has 2 Si at 1.75 Å (121° apart) and 2 Zn at 2.04 and 2.05 Å. The shortest Zn–Si distance is 2.99 Å, Si–Si 3.04 Å and Zn–Zn 3.04 Å.", "Formation energy: −0.959 eV per atom, from hcp Zn (space group P6_3/mmc), Si (space group Fd-3m) and N₂ molecules.", "Magnetism: no moments survive from a start with parallel spins.", "Band gap (SCAN): 3.89 eV, indirect, from the zone-boundary point k = (0, 0.5, 0.5) to Γ. The least direct gap is 4.17 eV, at Γ. Here k is in the reciprocal axes of the conventional cell."]}, "run_times": {"this_calculation": ["VASP, SCAN single point, 2 runs (16 atoms): 3.7 min (120 k-points) and 4.0 min (36 k-points, spin-polarised, light settings) on 4 vCPUs (AMD EPYC).", "The learned potential PET-OMat, finite-difference Hessian to precondition DFT's relaxation (16 atoms): 5 s on 4 vCPUs (AMD EPYC).", "VASP, SCAN relaxation (16 atoms, 36 k-points, 3 steps): 4.3 min on 16 vCPUs (AMD EPYC).", "VASP, SCAN single point with band energies (16 atoms, 72 k-points, bands at 139 k-points): 9.2 min on 16 vCPUs (AMD EPYC).", "Together these used 4.1 vCPU-hours."]}}